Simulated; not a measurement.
{"formula": "La2Ni6B", "space_group": "R-3m", "property": "plasma frequency and Fermi velocity", "method": {"name": "r²SCAN", "program": "The DFT code and BoltzTraP2 26.3.1", "known_error": "In our tests on 28 metals, its plasma frequencies missed the measured ones by 13% in the median and were mostly too high, most of all in the magnets Fe and FeSn, at 1.7 and 2.6 times the measured."}, "notes": ["BoltzTraP2 interpolated the bands from 189 irreducible k-points. The sums over the Fermi surface are at 300 K, without spin–orbit coupling. The plasma frequency is Drude's, unscreened. All electrons are taken to have one mean free path λ, which isn't calculated. Correlations that make electrons heavier are left out."], "values": {"plasma_frequency_eV": 2.89, "rms_fermi_velocity_1e5_m_per_s": 3.9, "resistivity_times_mean_free_path_1e-16_ohm_m2": 25.5, "lowest_plasma_frequency_eV": 2.76, "highest_plasma_frequency_eV": 2.96, "resistivity_times_mean_free_path_along_best_axis_1e-16_ohm_m2": 23.9, "resistivity_times_mean_free_path_along_worst_axis_1e-16_ohm_m2": 29.6}, "structure": {"cell": {"a": 5.461, "c": 14.768}, "sites": [["La", "6c", 0, 0, 0.2593], ["Ni", "18h", 0.1657, 0.8343, 0.5725], ["B", "3a", 0, 0, 0]], "relaxed_in": "r²SCAN", "starting_structure": "a calculated one from the Alexandria database"}, "ground_state": {"method": "r²SCAN", "program": "dft", "energy_above_hull_meV_per_atom": 172, "magnetic_order": "none"}, "notes_on_the_results": {"notes": ["The plasma frequency is 2.96 eV in the ab plane and 2.76 along c, with a root mean square of 2.89. On their own k-mesh, these sums have 0.30 states per eV and atom at the Fermi level.", "The resistivity times λ is 23.9 × 10⁻¹⁶ Ω m² in the ab plane and 29.6 along c, with a harmonic mean of 25.5."]}, "run_times": {"this_property": ["r²SCAN single point with band energies (9 atoms, 7×7×7 k-mesh, bands at 85 k-points): 25 s on 4 vCPUs (Intel Xeon).", "r²SCAN single point with band energies, 2 runs (9 atoms, 7×7×7 k-mesh): 8 s (bands at 189 k-points) and 22 s (bands at 320 k-points) on 16 vCPUs (Intel Xeon).", "BoltzTraP2, band interpolation and Boltzmann transport, 2 runs (9 atoms, 4 bands): 4 s (85 irreducible k-points) and 4 s (189 irreducible k-points) on 4 vCPUs (AMD EPYC).", "Together these used 10 vCPU-minutes."]}}